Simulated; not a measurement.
{"film": "amorphous Ga–Zn oxide (Ga:Zn = 1:2)", "defect": "one added H", "series": "Added H atoms in amorphous Ga–Zn oxide (Ga:Zn = 1:2), from site to site", "method": "Plane-wave PAW DFT in our DFT code, at the one k-point (¼, ¼, ¼) and at the film's own fixed lattice. r²SCAN found the structures, with the middle of a smooth cutoff at 330 eV in the searches and then at 540 eV. HSE06, DD-PBE0 and HISS are single points at those structures, at 510 eV. DD-PBE0 has 1/ε∞ = 0.302 of exact exchange, by the film's calculated ε∞, and HISS is a double range-separated hybrid. An even number of electrons was relaxed without spin, and then tested for a lower magnetic state in r²SCAN, but in the hybrids only at saddles with a narrow gap. \"HSE06, relaxed\" is no single point, but has each structure converged again in HSE06. At each charge DFT relaxed starting structures about the site, and for a full shell that stayed there a learned potential proposed more. The lowest form at the site was taken, which needn't be the lowest in the cell. Where hops were searched, it then settled, step by step, into any lower minimum that it reaches with its electrons kept, either over less than 0.2 eV or, if that minimum is no hop away, by a way no higher than its lowest hop. Values are for the settled form unless they say otherwise. H was searched throughout one sphere, of radius 3.5 Å about an O, so its forms lie at different places. At +1 it's a hydroxyl. At −1 it was searched as H⁻ on metal, and separately as a hydroxyl beside two electrons that metals trap within 4.2 Å of the H, and a level takes the lower of those in each method unless it says otherwise. That second search mostly began by drawing two metals together as the O between them made way. It had no learned potential, hops or settling, so how fast its form arises is unknown, and charge 0 wasn't started from it. A formation energy has the Fermi level at the conduction edge, counts O from ½O₂ and H from ½H₂ at rest, and has Kumagai and Oba's correction for a charge's images. A level (q/q′) is the Fermi level at which those charges tie. Levels are counted from the same method's conduction edge in the perfect cell, with its atoms at rest, so a negative one is in the gap and a positive one in the band. That edge is at Γ, from a 2×2×2 mesh. Electrons that spread over more than a quarter of the atoms are the band's, and give no value. Atoms' shares and charges, lengths and harmonic wavenumbers are r²SCAN's. A free energy adds the ideal gas and three modes for each atom that comes or goes, and no other change in the film's vibrations or edges. To see whether the glass itself had relaxed, each full shell's form was undone, with any missing O put back in the best of up to 25 holes. A form one hop away wasn't, and may include such a gain. It's the end of one of the lowest few hops, and others may end lower. In, Ga and Zn count as bonded to O within 2.65, 2.35 and 2.5 Å, and to H within 2.45, 2.2 and 2.25. A bond to O is broken or made if it passes that by 0.15 Å on both sides. Coordinates are in Å from the O, the vacant site, the H or the middle of two H.", "film's_making": "The film is modelled by 7 cubic, periodic and stoichiometric cells of 156 atoms, with no surface and no hydrogen of their own. A learned potential cooled each from a melt, at 30 K/ps from 1,900 to 700 K, at no pressure. Most compositions were cooled more slowly, but those like this one then tend to crystallise. 1 more of this film's cells was dropped for beginning to crystallise. r²SCAN relaxed the cells to zero pressure, though a cube keeps a shear stress of about 1 GPa, and aged them: it put a vacancy (neutral, and +2) or a proton at each O, or a hydride beside each metal atom, relaxed, undid that and relaxed again, and kept any form that was over 0.04 eV lower with no O–O or metal–metal bond. A wider search can still find lower ones. A sputtered or ALD film isn't made so, and its structure may differ.", "known_errors": "At 34 sites r²SCAN's search was repeated with twice the effort and another seed. Of their 60 forms, 49 kept their energy within 0.05 eV. Seven came out lower, by up to 0.4 eV (about 30% of r²SCAN's gap), and four higher, by up to 0.75. Forms in five compositions were relaxed again in cells eight times as large, in r²SCAN at the lower cutoff and with no new search. Some bare vacancies then gave their electrons to the band, and fell by 0.4 to 1.5 eV (30% of r²SCAN's gap or more), so the small cell can hold forms that a film wouldn't. They were all three neutral ones whose filled level lay within 0.3 eV of the conduction edge, three of 13 from there to 0.7, and seven of nine at +1 within 0.6, but none of 13 deeper forms. With electrons kept at the defect, 39 levels moved by 0.05 eV (root mean square; 4% of that gap), and 81 formation energies by 0.06, but 20 others, in which more than five atoms move over 0.5 Å, by 0.18 (15%). At the same structures, 16 r²SCAN levels differed in VASP by 0.04 eV, and 40 formation energies by 0.07 (root mean squares; 3 and 5% of the gap). From each method's conduction edge, 29 levels lay on average 0.57 eV higher in r²SCAN than in the RPA with G₀W₀'s edge, and 0.40 higher in HSE06 (19 and 14% of G₀W₀'s gap). DD-PBE0's and HISS's differed from the RPA's by 2 and 5% of it (root mean squares), though their gaps are 17% wider. Those tests were made before the hydroxyl was searched at −1. With about twice the starts its energy stayed within 0.05 eV at 17 of 24 sites, fell at six, by up to 0.3 eV (about 25% of r²SCAN's gap), and rose at one, by 0.4. A site then also starts from the whole cell's other minima, which lowered about one in eight, by a median of 0.3 eV and up to 1.2. Others may be missed by as much. In cells eight times as large, 20 forms with two electrons trapped beside one H were relaxed again too. Five of the nine whose filled level lay over r²SCAN's conduction edge or within 0.3 eV of it gave them to the band, but none of 11 deeper ones. With their electrons kept, their levels moved by 0.05 eV (root mean square; 3% of r²SCAN's gap). With the hydroxyl, 13 r²SCAN levels differed in VASP by 0.02 eV (2% of the gap), and 11 lay on average 0.57 eV over the RPA's, HSE06's 0.36 over, DD-PBE0's 0.04 under and HISS's 0.06 over (19, 12, 1 and 2% of G₀W₀'s gap). The correction for images puts its whole charge at the H, which by a model of two point charges lowers its level by about 0.02 eV.", "lab_check": "We found no measured thermodynamic level or formation energy of this defect in an amorphous film, so those and their trends with composition are unchecked. r²SCAN and HSE06 make H a shallow donor in crystalline ZnO, In₂O₃ and β-Ga₂O₃, as H or muonium is observed to be, while DD-PBE0 and HISS put its (+1/−1) level 0.3 eV under β-Ga₂O₃'s conduction edge. In dense amorphous InGaZnO₄ each method makes the lowest H⁺ stabler than the lowest H⁻ up to the conduction edge, in all eight cells, and in HSE06 no neutral atom was stable at any of 58 sites, as measured carriers and muons imply. A hydroxyl beside two trapped electrons, which was searched after that check, is stabler than the cell's lowest H⁺ at the edge in one of them in DD-PBE0 and HISS, and in none in r²SCAN or HSE06. With no bar set, H⁻'s filled level there (at the 50 or so sites where it stood out from the valence band) was on average 27% shallower in HSE06 than a measured state that grows with H but may be OH's, and 3 to 6% deeper in HISS and DD-PBE0. Five of hydrogen's harmonic wavenumbers in crystalline ZnO and In₂O₃ were 5.3% from measured ones in r²SCAN (root mean square, with the stretches' anharmonicity taken out), which just misses our bar of 5%. HSE06's gap of amorphous InGaZnO₄ is 21% under measured ones, and DD-PBE0's and HISS's are 8 to 9% over.", "cell": {"atoms": "Ga24 Zn48 O84", "side_Å": 12.62, "film's_density_g/cm³": 5.14}, "site": "cell 7, site 140, an O that was chosen at random, apart from its cell's others", "cell's_gap_eV": {"r²SCAN": 1.58, "HSE06": 2.79, "DD-PBE0": 4.0, "HISS": 3.7, "HSE06, relaxed": 2.82}, "calculated_static_permittivity_in_the_correction": 10.6, "charges": [{"charge": "+1", "starting_structures": "52, of which 11 went to another place or bonding", "hydrogen_is": "a hydroxyl", "hydrogen": [{"nearest_O_Å": 0.985, "next_O_Å": 1.84, "between_those_O_Å": 2.82, "nearest_O's_metals": "Zn at 1.99 Å (4 O), Zn at 2.01 Å (4 O), Zn at 2.03 Å (5 O)", "Bader_charge_e": 0.6}], "from_the_chosen_site_Å": 2.53, "film's_change": {"furthest_move": "O by 1.22 Å", "move_over_0.5_Å": "5 O, 3 Zn and 1 Ga", "bonds_broken": "1 Ga–O and 2 Zn–O", "bonds_made": "1 Ga–O and 4 Zn–O"}, "atoms_within_3.5_Å_xyz": "H 0.00 0.00 0.00; O 0.51 -0.84 0.11; O -0.72 1.63 -0.46; Zn 2.09 -0.14 1.08; Zn -0.81 -1.79 1.33; Zn 1.53 -1.03 -1.60; O 1.39 1.59 1.39; Ga -0.77 1.16 -2.22; O -2.26 -1.59 0.09; O -0.68 -0.35 2.67; O 0.73 0.27 -2.69; Zn -0.28 1.49 2.41; Zn 1.02 2.67 -0.21; Ga -3.13 -0.17 -0.57; O 3.17 -0.64 -0.52; O -2.36 0.16 -2.28; Zn -2.21 2.64 0.28", "H's_wavenumbers_cm⁻¹": [3329, 1083, 988], "formation_energy_eV": {"r²SCAN": -0.95, "HSE06": -0.68, "DD-PBE0": -0.19, "HISS": -0.36, "HSE06, relaxed": -0.65}, "of_which_the_images'_correction_in_r²SCAN_eV": 0.09}, {"charge": "0", "searched_without": "any start from the hydroxyl beside trapped electrons, which with one electron may be a form too, and the lowest", "starting_structures": "2, of which 1 trapped their charge elsewhere in the film and 1 gave electrons to the conduction band", "no_form": "r²SCAN found none here, and the hybrids weren't tried."}, {"charge": "−1", "searched_as": "H⁻ on metal", "starting_structures": "45, of which 8 went to another place or bonding and 1 gave electrons to the conduction band", "hydrogen_is": "H on metal", "hydrogen": [{"nearest_O_Å": 2.565, "its_metals": "Ga at 1.66 Å (4 O), Zn at 1.68 Å (3 O)", "Bader_charge_e": -0.44}], "from_the_chosen_site_Å": 2.56, "film's_change": {"furthest_move": "Zn by 1.16 Å", "move_over_0.5_Å": "4 Zn and 1 O", "bonds_broken": "4 Zn–O", "bonds_made": "5 Zn–O"}, "atoms_within_3.5_Å_xyz": "H 0.00 0.00 0.00; Ga 1.37 0.80 -0.49; Zn -0.70 0.05 1.52; O 2.10 0.49 1.39; O 1.60 -0.29 -2.02; O -0.78 -2.40 -0.72; Ga -2.23 -1.34 -0.42; O -2.34 0.22 -1.42; O -1.61 1.77 1.42; O 0.78 2.44 -1.17; Zn 0.45 -1.87 -2.14; O -2.40 -1.02 1.38; O 0.06 -0.71 3.10; Zn -2.76 1.71 -0.23; Zn 2.84 -1.31 1.22", "H's_wavenumbers_cm⁻¹": [1700, 1111, 587], "highest_filled_Kohn–Sham_level_with_over_8%_on_H,_where_near_or_over_the_valence_edge_eV": {"HISS": -3.66}, "formation_energy_eV": {"r²SCAN": 0.59, "HSE06": 0.45, "DD-PBE0": -0.03, "HISS": 0.24, "HSE06, relaxed": 0.44}, "of_which_the_images'_correction_in_r²SCAN_eV": 0.08, "to_add_for_a_free_energy_eV": {"for its H, against 0.05 bar of H₂": {"100 °C": 0.33}}}, {"charge": "−1", "searched_as": "a hydroxyl beside two trapped electrons", "starting_structures": "80, of which 27 gave electrons to the conduction band, 18 went to another place or bonding and 1 trapped their charge elsewhere in the film", "hydrogen_is": "a hydroxyl", "hydrogen": [{"nearest_O_Å": 0.996, "next_O_Å": 1.73, "between_those_O_Å": 2.64, "nearest_O's_metals": "Ga at 1.84 Å (4 O), Ga at 1.88 Å (4 O)", "Bader_charge_e": 0.66}], "trapped_electrons": {"of_the_highest_filled_level": "Zn with 3 O has 27% (and gains 0.66 e), Zn with 3 O has 23% (and gains 0.46 e)", "closest_of_those_metals": "Zn–Zn at 2.40 Å, against 3.25 in the perfect film"}, "from_the_chosen_site_Å": 3.18, "film's_change": {"furthest_move": "O by 2.82 Å", "move_over_0.5_Å": "11 O, 1 Ga and 3 Zn", "bonds_broken": "3 Ga–O and 7 Zn–O", "bonds_made": "4 Ga–O and 8 Zn–O"}, "atoms_within_3.5_Å_xyz": "H 0.00 0.00 0.00; O 0.08 0.65 -0.75; O 0.04 -0.40 1.68; Ga 1.23 2.02 -0.33; O -0.44 -2.25 -0.86; Ga -0.52 0.20 -2.47; Zn -1.30 -1.74 1.76; Ga -0.11 1.25 2.51; O 0.94 2.38 1.44; O -2.22 -0.36 -2.30; O 0.82 -0.90 -3.03; Zn -2.30 -2.00 -1.27; Zn 1.48 -0.95 2.90; O 3.06 1.61 -0.28; Zn 0.96 -2.59 -2.15", "H's_wavenumbers_cm⁻¹": [3134, 1115, 756], "trapped_electrons'_Kohn–Sham_level_eV": {"r²SCAN": -0.27, "HSE06": -0.84, "DD-PBE0": -1.85, "HISS": -1.28, "HSE06, relaxed": -0.93}, "formation_energy_eV": {"r²SCAN": 0.29, "HSE06": 0.08, "DD-PBE0": -0.36, "HISS": -0.03, "HSE06, relaxed": 0.06}, "of_which_the_images'_correction_in_r²SCAN_eV": 0.09, "relaxed_at_+1,_in_r²SCAN_at_the_lower_cutoff": {"over_the_form_given_at_+1_eV": 1.17, "film's_furthest_atom_from_its_first_place_Å": 2.66}}], "level_(+1/−1)_from_the_conduction_edge_eV": {"r²SCAN": 0.62, "HSE06": 0.38, "DD-PBE0": -0.08, "HISS": 0.17, "HSE06, relaxed": 0.36}, "that_level_with_each_form_at_−1_eV": {"searched as H⁻ on metal": {"r²SCAN": 0.77, "HSE06": 0.56, "DD-PBE0": 0.08, "HISS": 0.3, "HSE06, relaxed": 0.54}, "searched as a hydroxyl beside two trapped electrons": {"r²SCAN": 0.62, "HSE06": 0.38, "DD-PBE0": -0.08, "HISS": 0.17, "HSE06, relaxed": 0.36}}, "stable_charge_at_the_conduction_edge,_before_any_hop": {"r²SCAN": "+1", "HSE06": "+1", "DD-PBE0": "−1", "HISS": "+1", "HSE06, relaxed": "+1"}, "those_methods_agree_on_it": false, "notes": ["At charge +1, the film doesn't go back once the defect is undone, but in r²SCAN stays 0.30 eV over where it began.", "In the second form at −1, in r²SCAN, the highest filled level lies over the conduction edge or within 0.3 eV of it, so in a larger cell the band may take its electrons.", "In the second form at −1, the film doesn't go back once the defect is undone, but in r²SCAN stays 1.36 eV over where it began."], "note_on_the_runs": "A run of rough relaxations has up to four, with the time of all and the steps of the longest.", "run_times": ["rough r²SCAN relaxations of a search, in our DFT code, 53 runs (156 to 157 atoms): 96 to 2,464 s each on 4 vCPUs (AMD EPYC, Intel Xeon).", "relaxations with a learned potential, and not DFT, 2 runs (157 atoms): 4 to 5 s each on one shared H100.", "r²SCAN relaxation and single point, in our DFT code, 5 runs (156 to 157 atoms): 213 to 641 s each on 8 vCPUs (AMD EPYC, Intel Xeon).", "single points in HSE06, DD-PBE0, HISS, with the search for lower states, in our DFT code, 3 runs (157 atoms): 47 to 48 s each on one H100.", "HSE06 relaxation and single point, in our DFT code, 3 runs (157 atoms): 22 to 26 s each on one H100.", "r²SCAN force constants by finite differences, in our DFT code, 3 runs (157 atoms): 152 to 817 s each on 8 vCPUs (AMD EPYC, Intel Xeon).", "the molecule H₂ in each method, in our DFT code (2 atoms): 42 s on one H200.", "rough r²SCAN relaxations of a search, in our DFT code (156 atoms): 7 s on one H200.", "r²SCAN relaxation and single point, in our DFT code (156 atoms): 10 s on one H200.", "single points in HSE06, DD-PBE0, HISS, with the search for lower states, in our DFT code (156 atoms): 34 s on one H200.", "HSE06 relaxation and single point, in our DFT code (156 atoms): 20 s on one H200.", "single points in r²SCAN, HSE06, DD-PBE0, HISS, with the search for lower states, in our DFT code (156 atoms): 102 s on one H200.", "single points in HSE06, with the search for lower states, in our DFT code (156 atoms): 30 s on one H200."]}